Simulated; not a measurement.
{"formula": "YMg4Ag", "space_group": "Pmma", "property": "relaxed structure and formation energy", "method": {"name": "r²SCAN", "program": "dft", "known_error": "On alloys and other crystals with few anions or none in our tests, it missed measured formation enthalpies by 0.05 eV per atom and volumes by 1.5% on average. Its competing phases and elements may have used any of our builds. Put on one zero, their energies agreed within 0.13 meV per atom in nine of ten, but about one magnetic run in fifty ended in another state."}, "notes": ["A learned potential took the relaxation's first steps, and DFT finished it. No distortion of lower symmetry was looked for, except any that an order of spins or orbitals brings, so the crystal may be unstable against one.", "The hull is built from a list of measured and predicted phases of these elements, in the same method. Most of those were relaxed by a learned potential and then loosely by DFT, which in a few left the potential's cell as it was.", "In our tests the cohesive energies of 22 transition metals missed by 0.4 eV per atom on average, and a compound carries its elements' errors in proportion.", "The states at the Fermi level are averaged over about 0.1 eV.", "A label such as Mg1 counts that element's sites, in the structure's order.", "The formation energy is relative to hcp Y (ferromagnetic in r²SCAN, unlike the real metal; the moments lower that metal by about 40 meV per Y atom), hcp Mg and fcc Ag."], "values": {"formation_energy_eV_per_atom": -0.138, "energy_above_hull_meV_per_atom": 23, "cohesive_energy_eV_per_atom": 2.44, "band_gap_eV": 0.0, "states_at_fermi_level_per_eV_per_atom": 0.49, "unenhanced_sommerfeld_coefficient_mJ_per_K2_per_mol_of_atoms": 1.14, "density_g_per_cm3": 3.5, "volume_Å3_per_atom": 23.22, "magnetic_order": "none", "dimensions_of_bonding": 3, "is_polar": false, "nearest_neighbours_Å": {"Mg–Ag": 2.7, "Y–Ag": 3.07}, "neighbours": {"Y": "1 Ag at 3.07 Å and 12 Mg at 3.32 to 3.71 Å", "Mg1": "2 Ag at 2.70 Å (180° apart), 8 Mg (4 at 3.04 and 4 at 3.21 Å) and 2 Y at 3.71 Å", "Mg2": "2 Ag at 2.93 Å, 8 Mg (4 at 3.04, 2 at 3.28 and 2 at 3.30 Å) and 2 Y at 3.32 Å [distorted cuboctahedron]", "Mg3": "2 Ag at 2.80 Å, 6 Mg at 3.06 to 3.39 Å and 4 Y (2 at 3.42 and 2 at 3.53 Å)", "Ag": "8 Mg (2 at 2.70, 4 at 2.80 and 2 at 2.93 Å) and 1 Y at 3.07 Å"}, "lowest_mixture_of_other_formulas": [{"formula": "YMg5Ag", "space_group": "Cmcm", "share_of_atoms": 0.518, "formation_energy_eV_per_atom": -0.136, "structure_is_by_analogy": true}, {"formula": "Y5Mg16Ag5", "space_group": "Cmcm", "share_of_atoms": 0.481, "formation_energy_eV_per_atom": -0.183, "structure_is_by_analogy": true}], "energy_above_that_mixture_meV_per_atom": 21}, "structure": {"cell": {"a": 8.664, "b": 4.179, "c": 7.694}, "sites": [["Y", "2e", 0.25, 0, 0.3921], ["Mg", "2a", 0, 0, 0], ["Mg", "2f", 0.25, 0.5, 0.0571], ["Mg", "4j", 0.0545, 0.5, 0.689], ["Ag", "2e", 0.25, 0, 0.7905]], "relaxed_in": "r²SCAN", "before_relaxation": {"source": "a calculated one from the Alexandria database", "space_group": "Pmma", "cell": {"a": 8.956, "b": 4.016, "c": 7.823}, "sites": [["Y", "2e", 0.25, 0, 0.3966], ["Mg", "2a", 0, 0, 0], ["Mg", "2f", 0.25, 0.5, 0.0639], ["Mg", "4j", 0.05, 0.5, 0.6859], ["Ag", "2e", 0.25, 0, 0.7944]]}}, "notes_on_the_results": {"notes": ["The crystal lies 23 meV per atom above another structure of this formula, one built by analogy with a form of LaMg₄Cu, in space group P-62m. That structure has a formation energy of −0.161 eV per atom and 22.9 Å³ per atom, and is listed with 18 atoms in its primitive cell. On its own mesh of k-points, that structure's gap is zero in r²SCAN.", "No lower state came from starting with parallel or opposed spins."]}, "run_times": {"relaxation_and_ground_state": ["The learned potential PET-MAD, first guess at the structure, which DFT may not use (12 atoms): 13 s on 4 vCPUs (AMD EPYC).", "r²SCAN single point, 8 runs (12 atoms): from 10 s (108 k-points, light settings) to 41 s (108 k-points, spin-polarised, light settings) on 4 vCPUs (Intel Xeon), summing to 2.7 min.", "r²SCAN single point, 5 runs: from 9 s to 47 s (both of those: 24 atoms, 56 k-points, spin-polarised, light settings) on 16 vCPUs, summing to 1.8 min.", "r²SCAN relaxation, 2 runs (12 atoms, 5 steps): 10 s (144 k-points) and 13 s (320 k-points) on 16 vCPUs.", "r²SCAN single point with band energies (12 atoms, 168 k-points, bands at 170 k-points): 14 s on 16 vCPUs (Intel Xeon).", "Together these used 51 vCPU-minutes."]}}